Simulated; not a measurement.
{"formula": "Zn2TeS", "space_group": "P-4m2", "property": "electric field gradients and quadrupole couplings", "method": {"name": "r²SCAN", "program": "dft", "known_error": "In our tests on 74 crystals, 83 quadrupole couplings of various elements lay typically 10% from the measured ones, and within 25% four times in five, though small ones can be far off."}, "notes": ["The gradients are for atoms at rest. Vzz is the tensor's principal value of largest size. A coupling is the size of eQVzz/h, for the isotope's tabulated quadrupole moment Q (Stone, IAEA, INDC(NDS)-0833, 2021).", "Spin–orbit coupling is left out, which can move the gradients at and beside Te. In our tests it moved some heavy elements' by next to nothing, and Bi's in Bi₂Se₃ by over half.", "The remaining notes are on the crystal's structure and ground state.", "The gap in r²SCAN is typically 20 to 30% too narrow, by our tests.", "With spin–orbit coupling a gap in r²SCAN is usually too narrow, so it needn't be nearer the real one than the gap without."], "structure": {"cell": {"a": 4.081, "c": 5.728}, "sites": [["Zn", "2g", 0, 0.5, 0.2813], ["Te", "1a", 0, 0, 0], ["S", "1c", 0.5, 0.5, 0.5]], "relaxed_in": "r²SCAN", "starting_structure": "a calculated one from the Open Quantum Materials Database"}, "values": {"sites": {"Zn": {"Vzz_1e21_V_per_m2": -0.52, "asymmetry": 0.74, "Vzz_axis": "at right angles to c", "isotope": "67Zn", "quadrupole_coupling_size_MHz": 1.52, "highest_NQR_line_MHz": 0.421}, "Te": {"Vzz_1e21_V_per_m2": 10.7, "asymmetry": 0.0}, "S": {"Vzz_1e21_V_per_m2": -3.58, "asymmetry": 0.0, "isotope": "33S", "quadrupole_coupling_size_MHz": 6.01, "highest_NQR_line_MHz": 3.0}}}, "ground_state": {"method": "r²SCAN", "program": "dft", "energy_above_hull_meV_per_atom": 68, "magnetic_order": "none"}, "run_times": {"this_property": ["r²SCAN single point with electric field gradients (4 atoms, 392 k-points): 7 s on 4 vCPUs (AMD EPYC)."]}}